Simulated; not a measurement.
{"formula": "Ho(C2O4)F·4H2O", "space_group": "C2/c", "property": "band gap", "method": {"name": "HSE06, without phonons or spin–orbit coupling", "program": "our DFT code"}, "notes": ["HSE06's band edges were sought on its k-mesh, at points where the ground state's bands lie at or near their edges, and where its own levels pointed to a narrower gap. So a place that symmetry doesn't fix is usually taken from those bands, and is only rough.", "Real 4f levels can lie within the gap, and absorb light below it.", "Coordinates of k are in the reciprocal axes of the conventional cell.", "The remaining notes are on the crystal's structure and ground state.", "Ho is calculated as trivalent, with its 4f electrons held in the core, so their moment and levels are left out. Its PAW file is pslibrary's, regenerated with an added f projector that was set by agreement with VASP."], "caution": "The crystal's structure or ground state is in some doubt; see the notes after the results.", "structure": {"cell": {"a": 12.103, "b": 11.33, "c": 8.167, "beta": 132.26}, "sites": [["Ho", "4e", 0, 0.0629, 0.25], ["H", "8f", 0.0214, 0.3169, 0.9905], ["H", "8f", 0.1142, 0.245, 0.9626], ["H", "8f", 0.2183, 0.0905, 0.1191], ["H", "8f", 0.2322, 0.3982, 0.0186], ["C", "8f", 0.2148, 0.2783, 0.5416], ["O", "8f", 0.1079, 0.3228, 1.0054], ["O", "8f", 0.1012, 0.2291, 0.4862], ["O", "8f", 0.1827, 0.0856, 0.9705], ["O", "8f", 0.2229, 0.1304, 0.3431], ["F", "4a", 0, 0, 0]], "relaxed_in": "r²SCAN+rVV10", "starting_structure": "a calculated one from the Materials Project"}, "values": {"band_gap_eV": 5.7, "gap_type": "indirect", "valence_top_at": "near k = (0.35, 0, −0.45)", "conduction_bottom_at": "zone-boundary point k = (0, 1, 0)", "least_direct_gap_eV": 5.75, "least_direct_gap_at": "zone-boundary point k = (0.5, 0.5, −0.5)"}, "ground_state": {"method": "r²SCAN+rVV10", "program": "our DFT code", "energy_above_hull_meV_per_atom": 43, "band_gap_eV": 4.33, "magnetic_order_without_4f_moments": "none"}, "notes_on_the_results": {"notes": ["The remaining notes are on the crystal's structure and ground state.", "The crystal's relaxation moved far from the starting structure."], "on_the_method": {"known_error": "In our tests on crystals other than halides to which it gave 4 to 6 eV, HSE06 missed 14 measured band gaps by 0.4 eV on average, nearly always too narrow, and 28 edges of absorption by as much, either way."}}, "run_times": {"this_property": ["Our DFT code, HSE06 single point with band energies (40 atoms, 16 k-points, bands at 5 k-points): 3.5 min on 16 vCPUs (AMD EPYC)."]}}